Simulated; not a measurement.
{"formula": "Nb6CrGa2", "space_group": "P-62m", "property": "magnetic ground state among collinear orders", "method": {"name": "r²SCAN", "program": "dft", "known_error": "On metals of V to Ni other than oxides and halides in our tests, it told rightly whether a magnet has a net moment or is an antiferromagnet in 82 of 96, made strong magnets' net moments 14% too large on average, and gave moments to 13 of 22 that have no magnetic order. Its competing phases and elements may have used any of our builds. Put on one zero, their energies agreed within 0.13 meV per atom in nine of ten, but about one magnetic run in fifty ended in another state."}, "notes": ["r²SCAN puts the magnetic metals Cr, Fe and Co too low in energy beside many of their compounds, so one that has been made can seem unstable, most of all where that element is among its competing phases."], "values": {"magnetic_order": "none", "kind_of_order_is_decided_in_this_method": true, "net_moment_μB_per_formula_unit": 0.0}, "structure": {"cell": {"a": 7.26, "c": 3.317}, "sites": [["Nb", "3f", 0.4133, 0, 0], ["Nb", "3g", 0.7421, 0, 0.5], ["Cr", "1a", 0, 0, 0], ["Ga", "2d", "1/3", "2/3", 0.5]], "relaxed_in": "r²SCAN", "starting_structure": "a calculated one from the Alexandria database"}, "ground_state": {"method": "r²SCAN", "program": "dft", "energy_above_hull_meV_per_atom": 114}, "notes_on_the_results": {"notes": ["No lower state came from starting with parallel or opposed spins. The first, coarse run had moments, which died in the relaxation."]}}